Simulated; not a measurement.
{"formula": "Ru2HfIn", "space_group": "P4/mmm", "property": "optical response and colour of a metal", "method": {"name": "r²SCAN", "program": "dft", "known_error": "In our tests on 21 metals, its reflectance near 633 nm missed the measured one by 4 percentage points in the median, but by 19 to 28 in copper, TiN and AuAl₂, and in an earlier test by 38 in VN."}, "notes": ["The spectrum is that of independent particles, without local fields or spin–orbit coupling. The free electrons' damping isn't calculated, but taken as 0.1 eV. The transitions between bands are smeared by 0.1 eV, and their lifetimes, which would smooth peaks and dips, are left out.", "A reflectance is a flat surface's at normal incidence, and the colour is that of its mirror reflection in daylight. They and ε are means over polarisations. The film is free-standing and has that mean ε, and the sunlight is AM1.5G. The sphere is far smaller than the wavelength, and a value for a range is a mean over photon energy.", "The lowest plasmon is taken as the first energy at which ε₁ rises through zero with an ε₂ under 2, or under 5 if that zero is sharp. The strongest peak of energy loss can lie far higher. Over 8 eV ε₁ often grazes zero, so the plasmon can be many eV wide, and another zero could have counted. Its energy hasn't been tested against measurement."], "values": {"unscreened_plasma_energy_of_free_electrons_eV": 4.65, "least_unscreened_plasma_energy_over_polarisations_eV": 4.18, "polarisation_of_plasmon_and_onset": "along c", "lowest_plasmon_eV": 16.65, "interband_onset_eV": null, "reflectance_percent": {"450 nm": 46, "550 nm": 45, "633 nm": 44, "650 nm": 44}, "permittivity_at_633_nm": {"ε1": 12, "ε2": 16}, "interband_ε2": {"0.5 eV": 36, "0.75 eV": 18, "1 eV": 8.9, "1.25 eV": 11, "1.5 eV": 10, "2 eV": 16, "3 eV": 17, "5 eV": 14}, "colour_CIELAB": {"L*": 73, "a*": 0, "b*": -1, "C*": 1}, "sunlight_absorbed_by_an_opaque_piece_percent": 51, "daylight_through_a_10_nm_film_percent": 26, "width_of_hyperbolic_range_eV": 0.0, "absorption_of_a_small_sphere_in_water_um2_per_um3": {"400 to 700 nm": 9.0, "700 to 1350 nm": 7.9}, "mean_interband_ε2_from_800_to_2500_nm": 15}, "structure": {"cell": {"a": 4.489, "c": 3.271}, "sites": [["Ru", "2e", 0, 0.5, 0.5], ["Hf", "1a", 0, 0, 0], ["In", "1c", 0.5, 0.5, 0]], "relaxed_in": "r²SCAN", "starting_structure": "a calculated one from the Alexandria database"}, "ground_state": {"method": "r²SCAN", "program": "dft", "energy_above_hull_meV_per_atom": 32, "magnetic_order": "none"}, "notes_on_the_results": {"notes": ["The free electrons' plasma energy is 4.65 eV (4.2 across c and 5.5 along c). The plasmon is given for light polarised along c, where the crystal conducts best. That polarisation's ε₁ first rises through zero at 1.47 eV, but with an ε₂ of 6.8 that is too damped to count as a plasmon. The lowest zero that is sharp, or has little loss, is the plasmon at 16.65 eV.", "Up to 8 eV, the mean ε₂ of the transitions between bands has a local peak of 23 at 3.5 eV. For light polarised along c, the ε₂ of the transitions between bands is already over 1 at 0.3 eV, the lowest energy that is looked at, so no onset is given. A clear window, in which it stays under 1 just above the plasmon, is looked for only where the plasmon lies under 5 eV.", "At 633 nm, by axis, ε is 13 + 20i across c and 11 + 8.5i along c. Depending on the polarisation, it reflects 49% across c and 36% along c, a contrast of 13 points.", "Between 0.5 and 5 eV, a small sphere of it in water absorbs with its most prominent peak at 1.42 eV, where its cross-section for each volume is 10 μm² per μm³ and ε is −1.6 + 7.5i for the polarisation that absorbs most. By 5 eV that cross-section has risen further, to 39. The sphere's plasmon needs ε₁ near −3.5 and a small ε₂.", "From 3.62 eV to 4.17 eV, ε₁ is negative for one polarisation and positive for another, and that is the widest of several such stretches. But to count as hyperbolic it has to be larger in size than ε₂ in both, and no such range is 0.05 eV wide. Within that stretch it comes nearest at 4.04 eV, where ε is 2.5 + 16i across c and −2.4 + 14i along c."]}, "run_times": {"this_property": ["r²SCAN single point with independent-particle optics (4 atoms, 882 k-points, 441-point k-mesh for the optics, 72 bands, k·p interpolation between the k-points): 46 s on 4 vCPUs (Intel Xeon)."]}}